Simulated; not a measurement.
{"formula": "Ag5IO6", "space_group": "R-3c", "property": "the band gap in the modified Becke–Johnson potential, a semilocal stand-in for a hybrid", "method": {"name": "the mBJ potential, starting from the crystal as relaxed in r²SCAN", "program": "VASP 6.6.1", "run_in": "mBJ", "in_general": "Tran and Blaha's potential (2009) is made for gaps. It is self-consistent on the ground state's structure and magnetic order, without spin–orbit coupling. In our tests against measured gaps, it erred by 0.2 eV without bias for 29 common s–p semiconductors, where r²SCAN was 0.55 too low. mBJ averaged 0.7 too low for wide-gap insulators, 0.4 for empty d shells and 1.3 for copper(I). Open d shells can be far off. VASP gives the potential and its levels, and our own scripts find the band edges.", "caveats": ["The authors of mBJ fitted its two parameters to the measured band gaps of 23 solids, and this crystal may have been among them."]}, "values": {"band_gap_in_mBJ_in_eV": 1.07, "excess_of_the_least_direct_gap_over_the_band_gap_in_mBJ_in_eV": 0.09}, "structure": {"cell": {"a": 5.9, "c": 32.557}, "sites": [["Ag", "12c", 0, 0, 0.1486], ["Ag", "18e", 0.2962, 0, 0.25], ["I", "6b", 0, 0, 0], ["O", "36f", 0.051, 0.2873, 0.4666]], "relaxed_in": "r²SCAN", "starting_structure": "a measured one from the Crystallography Open Database"}, "notes_on_the_results": {"notes": ["Band gap in mBJ, by VASP, on the structure that r²SCAN gave: 1.07 eV, indirect, from a point near k = (0.32, 0, 0.04) to Γ. The least direct gap is 1.16 eV, at Γ. Here k is in the reciprocal axes of the conventional cell.", "The potential's strength c, which follows from the cell's mean of |∇ρ|/ρ, is 1.40. Becke and Johnson's own potential has c = 1.", "Band gap in r²SCAN itself, by our DFT code in the ground state: 0.31 eV, indirect, from the zone-boundary point k = (0, 0.5, 1) to Γ."]}, "run_times": {"this_calculation": ["VASP, mBJ ground state and band-edge search (24 atoms, 64 k-points): 12 min on 16 vCPUs (Intel Xeon)."]}}